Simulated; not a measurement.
{"what": "The passage of one W atom through monolayer 1T-HfSe₂ with one Se vacancy in the upper face.", "series": ["Metals through monolayer 1T-HfSe₂ with one Se vacancy in the upper face (the metal changes)", "W through openings in monolayer 1T-HfSe₂ (the opening changes)", "W through sheets with one chalcogen vacancy in the upper face (the sheet changes)"], "method": "Plane-wave PAW DFT in our DFT code, with a smooth cutoff about 450 eV, Gaussian smearing of 0.01 eV, a dipole correction and a search for lower electronic states at each minimum and top. Structures, and every value that names no other method, are from r²SCAN+rVV10 on Γ alone, at its own lattice constant. The values of HSE06+rVV10, rev-vdW-DF2, RPBE are single points at those structures, and not their own minima or saddles. HSE06's rVV10 has our DFT code's own fitted damping. RPBE has no dispersion. Each value under energies includes the change that r²SCAN+rVV10 gave on a Γ-centred 3×3 k-mesh. The periodic cell is neutral, with one guest, and the sheet free-standing, with no substrate, metal film or field. Energies are static, with no zero-point or thermal terms, and with collinear spin and no spin–orbit coupling.", "search": "The learned potential PET-MAD-S 1.6 proposed the structures: it dropped the atom on up to ten spots of each face (or of one, where they're alike) and put it at 16 random places in the sheet, all within 2.8 Å of the defect's middle, and relaxed 15 ways through, of which 1 had its minima relaxed in DFT. The minima and tops given here were then relaxed in r²SCAN+rVV10, with every atom free and the cell fixed, the tops by a climbing elastic band. The atom was also dropped into the widest channel in r²SCAN+rVV10 itself. The path is the lowest over all those hops, which may be joined through copies by symmetry. Hops that looked far lower than the highest weren't climbed. No path was tried on which the atom stays behind in place of one of the sheet's, so a lower route may exist.", "lab_check": "The barriers are unchecked, as we found no measured one for a metal's passage through a known opening. Against related measurements, mostly on supported sheets or bulk crystals, r²SCAN+rVV10 missed two of our marks. Taking a top under the free atom's energy plus 0.3 eV as passable, it gave 4 of 5 reported outcomes (3 of them inferred with DFT's help), but not the only one that was blocked, Au at bilayer silica. For K on graphene it gave a binding 46% (0.46 eV) stronger, and a height just over 7% lower, than those on graphite, against marks of 25% and 7%. It met our marks on 6 bond lengths in graphene's holes (1.2% off on average; 4 are EXAFS fits of N-doped carbon powders) and on adatoms' sites and magnetism (5 of 6 right, but not Co's site).", "known_errors": "The search can miss a lower path or minimum. A second one, with other random starts and twice the effort, moved 5 of 58 random cases' barriers by over 0.1 eV: one down by 0.4 eV (53%), and four up by 8 to 14%. Another learned potential led DFT to a barrier over 0.1 eV lower in 2 of 27 (by 4 to 5%), and to such a deeper minimum in 1 of 28 (by 7% of its binding). Cells about twice as large moved 10 barriers by 0.05 eV on average (1.5% of their mean, but 45% of the smallest), and their binding energies by up to 7%, though the cases that depend most on the k-mesh weren't among them. In 4 cases VASP, on the same structures, differed by up to 0.02 eV in the barrier (at most 8%) and up to 0.13 eV in the binding energy (29% of that one).", "definitions": "A minimum counts if the guest has pulled none of the sheet's atoms from its place and lies within 3.6 Å of the defect's axis, or else only where no other was found. A landing is the lowest such one that an atom dropped from that side relaxed into, which can lie within the sheet, or at which the proposed paths stopped at over 2.1 Å from the middle on that side, if the way from there has the same top. A barrier is the path's top over that landing, so it leaves out the energy to get away again afterwards. The binding energy is the free atom's and the empty sheet's, less that of the deepest minimum that counts, which needn't lie on the path. A height is over the sheet's middle plane, as that lies about the atom. The solid metal is bcc W.", "doubts": ["Some of these results are doubtful; see the notes after them."], "empty_sheet": {"cell": "Hf16Se31", "unstrained_lattice_constant_A": 3.755, "faces_are_alike": false, "widest_straight_channel_radius_to_the_nuclei_A": 2.09, "cell_moment_muB": {"r²SCAN+rVV10": 0.0, "HSE06+rVV10": 0.0, "rev-vdW-DF2": 0.0, "RPBE": 0.0}, "highest_filled_and_lowest_empty_level_from_the_upper_vacuum_eV": {"r²SCAN+rVV10": [-4.99, -4.84], "HSE06+rVV10": [-5.04, -4.71]}, "about": "This is the lowest form that was found from starts near the plain cut. One whose atoms have hopped to other sites could be lower.", "largest_move_as_the_opening_relaxed_A": 0.43}, "free_atom_moment_muB": {"r²SCAN+rVV10": 6.0, "HSE06+rVV10": 6.0, "rev-vdW-DF2": 6.0, "RPBE": 6.0}, "outcome": "A trap lies on the path, out of which the atom has to climb about 1.5 eV in r²SCAN+rVV10, more than the barrier from above. In r²SCAN+rVV10 the cell's moment is 0 μB at the upper landing and 2 at the top, so the barrier assumes that the spin changes freely on the way.", "energies": {"barrier_from_above_eV": {"r²SCAN+rVV10": 1.54, "HSE06+rVV10": 1.65, "rev-vdW-DF2": 1.23, "RPBE": 1.23}, "barrier_from_below_eV": {"r²SCAN+rVV10": 1.83, "HSE06+rVV10": 1.9, "rev-vdW-DF2": 1.58, "RPBE": 1.59}, "binding_energy_eV": {"r²SCAN+rVV10": 4.55, "HSE06+rVV10": 4.59, "rev-vdW-DF2": 5.17, "RPBE": 4.16}, "top_over_the_free_atom_eV": {"r²SCAN+rVV10": -2.73, "HSE06+rVV10": -2.69, "rev-vdW-DF2": -3.59, "RPBE": -2.57}, "deepest_minimum_over_the_solid_metal_eV": {"r²SCAN+rVV10": 3.8}, "top_over_the_solid_metal_eV": {"r²SCAN+rVV10": 5.63}, "deepest_minimum_over_an_adatom_on_the_perfect_sheet_eV": {"r²SCAN+rVV10": -0.53, "HSE06+rVV10": -0.54, "rev-vdW-DF2": -0.25, "RPBE": -0.32}, "top_over_an_adatom_on_the_perfect_sheet_eV": {"r²SCAN+rVV10": 1.3, "HSE06+rVV10": 1.36, "rev-vdW-DF2": 1.33, "RPBE": 1.27}}, "agreement": {"barrier_from_above": "The 4 functionals span 0.42 eV (27% of r²SCAN+rVV10's value), and agree on the sign.", "binding_energy": "The 4 functionals span 1.01 eV (22% of r²SCAN+rVV10's value), and agree on the sign.", "top_over_the_free_atom": "The 4 functionals span 1.02 eV (37% of r²SCAN+rVV10's value), and agree on the sign."}, "landing_from_above": {"height_A": 1.99, "nearest_neighbours_A": {"Se": [2.47, 2.47], "Hf": [2.75, 2.75, 2.97]}, "guest_hirshfeld_moment_muB": 0.0, "guest_bader_charge_e": -0.12, "largest_move_of_a_sheet_atom_A": 0.53, "cell_moment_muB": {"r²SCAN+rVV10": 0.0, "HSE06+rVV10": 0.0, "rev-vdW-DF2": 0.0, "RPBE": 0.0}, "highest_filled_and_lowest_empty_level_from_the_upper_vacuum_eV": {"r²SCAN+rVV10": [-5.32, -4.66], "HSE06+rVV10": [-5.52, -4.52]}}, "landing_from_below": {"height_A": -1.68, "nearest_neighbours_A": {"Se": [2.42, 2.43, 2.43], "Hf": [2.81, 2.81, 2.82]}, "guest_hirshfeld_moment_muB": 0.21, "guest_bader_charge_e": 0.15, "largest_move_of_a_sheet_atom_A": 0.47, "cell_moment_muB": {"r²SCAN+rVV10": 2.0, "HSE06+rVV10": 2.0, "rev-vdW-DF2": 2.0, "RPBE": 2.0}, "about_the_moments": "On the finer k-mesh r²SCAN+rVV10 gives the cell 0.44 μB, so these moments, and the splitting of any levels, come partly from the coarser one.", "highest_filled_and_lowest_empty_level_from_the_upper_vacuum_eV": {"r²SCAN+rVV10": [-5.06, -4.95], "HSE06+rVV10": [-5.11, -4.82]}}, "top_of_the_path": {"height_A": -0.88, "nearest_neighbours_A": {"Se": [2.35, 2.61, 2.72], "Hf": [2.7, 2.79, 3.16]}, "guest_hirshfeld_moment_muB": 0.25, "guest_bader_charge_e": 0.24, "sheet_bonds_opened": ["Hf–Se from 2.64 to 4.03 Å", "Hf–Se from 2.64 to 4.02 Å"], "largest_move_of_a_sheet_atom_A": 1.4, "cell_moment_muB": {"r²SCAN+rVV10": 2.0, "HSE06+rVV10": 2.0, "rev-vdW-DF2": 2.0, "RPBE": 2.0}, "about_the_moments": "On the finer k-mesh r²SCAN+rVV10 gives the cell 1.13 μB, so these moments, and the splitting of any levels, come partly from the coarser one.", "highest_filled_and_lowest_empty_level_from_the_upper_vacuum_eV": {"r²SCAN+rVV10": [-5.01, -4.82], "HSE06+rVV10": [-5.05, -4.7]}, "energy_of_bending_the_sheet_alone_eV": 3.83}, "path": {"about": "From above to below, in r²SCAN+rVV10, without the finer mesh. Energies count from the landing from above, and the images' include the smearing's entropy.", "steps": [{"minimum_eV": 0.0, "height_A": 1.99, "nearest_neighbours_A": {"Se": [2.47, 2.47], "Hf": [2.75, 2.75, 2.97]}}, {"hop": "climbed", "top_eV": 0.36, "images_height_A": [1.99, 1.9, 1.79, 1.44, 1.1], "images_eV": [0.0, 0.05, 0.14, 0.36, -0.22], "images_cell_moment_muB": [0.0, 0.0, 0.0, 0.0, 0.0]}, {"minimum_eV": -0.22, "height_A": 1.1, "nearest_neighbours_A": {"Se": [2.63, 2.64, 2.69, 2.77], "Hf": [2.65, 2.82, 3.06, 3.11]}}, {"hop": "climbed", "top_eV": 0.11, "images_height_A": [1.1, 1.14, 1.18, 1.19, 1.18], "images_eV": [-0.22, -0.17, 0.03, 0.11, 0.07], "images_cell_moment_muB": [0.0, 0.0, 0.0, 0.0, 2.0]}, {"minimum_eV": 0.07, "height_A": 1.18, "nearest_neighbours_A": {"Se": [2.63, 2.69, 2.69], "Hf": [2.67, 2.67, 3.1, 3.32]}}, {"hop": "climbed", "top_eV": 1.3, "images_height_A": [1.18, 1.0, 0.7, 0.2, -0.33, -0.63, -0.88, -1.4, -1.68], "images_eV": [0.07, 0.86, 0.95, 1.03, 1.2, 1.28, 1.3, -0.38, -0.39], "images_cell_moment_muB": [2.0, 0.0, 0.0, 2.0, 0.0, 2.0, 2.0, 0.0, 2.0]}, {"minimum_eV": -0.39, "height_A": -1.68, "nearest_neighbours_A": {"Se": [2.42, 2.43, 2.43], "Hf": [2.81, 2.81, 2.82]}}], "crosses_this_far_from_the_axis_A": 1.0}, "structures": {"about": "Cartesian positions in Å, from r²SCAN+rVV10, of the guest and of 24 of the sheet's atoms about its way.", "cell": [[15.019, 0.0, 0.0], [-7.51, 13.007, 0.0], [0.0, 0.0, 17.0]], "empty": ["Hf -2.17 1.26 -0.26", "Se -1.81 -1.05 -1.49", "Hf -3.79 4.41 0.06", "Se -1.87 3.17 1.50", "Se -3.93 2.27 -1.70", "Hf 0.00 -2.51 -0.26", "Se 1.81 -3.20 1.50", "Se 0.00 -4.53 -1.70", "Hf 2.18 1.26 -0.26", "Se 3.68 0.04 1.50", "Se 1.81 -1.05 -1.49", "Hf 0.00 4.35 0.00", "Se 1.87 3.17 1.50", "Se 0.00 2.10 -1.49", "Se -1.89 5.42 -1.53", "Hf 3.77 -2.18 0.00", "Hf 5.71 1.07 0.06", "Hf 3.78 4.41 0.06", "Se 3.93 2.27 -1.70", "Se 1.89 5.42 -1.53", "Hf -5.71 1.07 0.06", "Se -3.68 0.04 1.50", "Hf -3.77 -2.18 0.00", "Se -1.81 -3.20 1.50"], "landing_from_above": ["W 0.00 1.72 1.76", "Hf -1.73 1.18 -0.31", "Se -1.86 -1.12 -1.61", "Hf -3.76 4.32 -0.09", "Se -1.99 3.19 1.59", "Se -3.85 2.22 -1.64", "Hf 0.00 -2.31 -0.18", "Se 1.80 -3.18 1.55", "Se 0.00 -4.43 -1.56", "Hf 1.73 1.18 -0.31", "Se 3.54 0.06 1.47", "Se 1.86 -1.12 -1.61", "Hf 0.00 4.17 0.07", "Se 1.99 3.19 1.59", "Se 0.00 2.34 -1.96", "Se -1.85 5.44 -1.51", "Hf 3.75 -2.14 0.01", "Hf 5.60 1.10 0.06", "Hf 3.76 4.32 -0.09", "Se 3.85 2.22 -1.63", "Se 1.85 5.44 -1.51", "Hf -5.60 1.10 0.06", "Se -3.54 0.06 1.47", "Hf -3.75 -2.14 0.01", "Se -1.80 -3.18 1.55"], "landing_from_below": ["W 0.00 0.01 -1.82", "Hf -1.99 1.14 -0.19", "Se -2.10 -1.20 -1.77", "Hf -3.77 4.36 0.05", "Se -1.83 3.14 1.51", "Se -3.83 2.21 -1.62", "Hf 0.01 -2.31 -0.23", "Se 1.80 -3.18 1.50", "Se 0.00 -4.43 -1.66", "Hf 2.00 1.14 -0.20", "Se 3.65 0.02 1.53", "Se 2.10 -1.21 -1.74", "Hf 0.00 4.42 0.06", "Se 1.84 3.14 1.49", "Se -0.01 2.43 -1.82", "Se -1.89 5.45 -1.51", "Hf 3.81 -2.19 0.07", "Hf 5.66 1.07 0.05", "Hf 3.77 4.36 0.04", "Se 3.83 2.21 -1.64", "Se 1.89 5.45 -1.51", "Hf -5.66 1.08 0.05", "Se -3.65 0.02 1.53", "Hf -3.82 -2.19 0.07", "Se -1.79 -3.17 1.49"], "top_of_the_path": ["W 0.05 1.02 -1.14", "Hf -2.17 1.30 0.36", "Se -1.77 -0.84 -1.34", "Hf -3.84 4.38 0.15", "Se -1.83 3.49 1.62", "Se -3.82 2.20 -1.39", "Hf -0.04 -2.43 -0.06", "Se 1.80 -3.15 1.62", "Se -0.03 -4.43 -1.55", "Hf 2.75 0.92 -0.45", "Se 3.85 -0.05 1.63", "Se 1.69 -1.11 -1.56", "Hf -0.17 4.11 -0.53", "Se 1.63 2.77 0.91", "Se -0.02 2.75 -2.73", "Se -2.17 5.47 -1.66", "Hf 3.88 -2.31 0.17", "Hf 5.87 1.09 0.12", "Hf 3.73 4.30 -0.21", "Se 4.26 2.31 -1.89", "Se 1.91 5.46 -1.73", "Hf -5.68 1.12 0.26", "Se -3.81 -0.09 1.85", "Hf -3.77 -2.12 0.12", "Se -1.87 -3.23 1.62"]}, "notes_on_the_results": {"doubts": ["The finer k-mesh moved r²SCAN+rVV10's barrier from 1.31 to 1.54 eV, so it probably depends on the cell's size too."]}, "run_times": ["relaxation with r²SCAN+rVV10 in our DFT code (3 atoms): 8 s on 8 vCPUs (AMD EPYC).", "starting structures, relaxed by the learned potential PET-MAD-S 1.6 (47 atoms): 27 s on 4 vCPUs (AMD EPYC).", "r²SCAN+rVV10 relaxations in our DFT code, with searches for lower electronic states, 24 runs (47 to 48 atoms): 92 to 963 s each on 16 vCPUs (AMD EPYC).", "a search for resting places and paths, by the learned potential PET-MAD-S 1.6 (48 atoms): 372 s on 8 vCPUs (Intel Xeon).", "r²SCAN+rVV10 climbing elastic band in our DFT code, with a search for lower electronic states at its top, 4 runs (48 atoms): 667 to 3,475 s each on 16 vCPUs (AMD EPYC).", "single points in our DFT code, with searches for lower electronic states, by r²SCAN+rVV10, rev-vdW-DF2, RPBE, 5 runs (1 to 48 atoms): 36 to 1,902 s each on 16 vCPUs (AMD EPYC).", "HSE06+rVV10 single point in our DFT code, started from r²SCAN+rVV10's, with searches for lower electronic states, 5 runs (1 to 48 atoms): 16 to 55 s each on one H200.", "single points in our DFT code, with searches for lower electronic states, by r²SCAN+rVV10 (47 atoms): 475 s on 16 vCPUs (AMD EPYC).", "r²SCAN+rVV10 relaxation of the solid metal in our DFT code (1 atoms): 9 s on 8 vCPUs (AMD EPYC)."]}